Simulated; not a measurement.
{"material": "amorphous Ta₇₆Zr₂₄ oxide", "family": "optical oxide films and glasses", "design": {"base": "Ta", "second": "Zr", "second_percent": 24, "third": null, "third_percent": 0, "fourth": null, "fourth_percent": 0}, "nominal_atomic_percent": {"O": 70.41, "Ta": 22.49, "Zr": 7.1}, "method": "One cell of this glass, which learned potentials quenched from the melt and DFT then relaxed. One cell's values scatter about the glass's. Springs kept the hot anions from pairing. So fast a quench leaves more disorder than a real glass has, and the composition may really crystallise or unmix. VASP then calculated the cells in r²SCAN+rVV10 at one k-point, without spin. A cell counts as relaxed if no force is over 0.15 eV/Å. A learned potential proposes how the ions follow a strain or a field, and directions in which it slides are pinned. That can leave one cell's modulus a fifth too high. The moduli are Voigt's averages, an upper bound. Neighbours are counted within 1.32 times the cation's usual distance to its three nearest anions, and their means are over the cations. The mean bond length averages each kind of bond's median. The formation energy is from the elements' crystals and molecules, whose runs had their own cutoff and k-meshes, with no correction. The electrons' responses are plain r²SCAN's. The spectrum is of independent electrons on a finer mesh, with the empty bands raised by HSE06's shift. Tauc's line is fitted where α is 30,000 to 200,000 per cm, and no gap is given where it ends well below the cells' lowest transitions. The index is at 633 nm, from ε∞ in a finite field, with that spectrum's dispersion.", "check_against_measurements": {"summary": "Against measurements on dense films and bulk glasses of oxides and oxynitrides, this method's mean error, and its root-mean-square error in a change, were: density 1% low and 5% (45 cases); Young's modulus 18% low and 21% (29 cases); index 1% high and 3% (34 cases); dielectric constant κ 3% low and 37% (76 cases); Tauc gap 13% low and 23% (31 cases, and 1 with no value). Over amorphous materials of all sorts, they were 1% high and 2% for 50 bond lengths, and 1% high and 13% for 53 coordination numbers. No formation energy or thermal conductivity was compared.", "properties": {"density": {"bar": "met", "least_change_taken_as_resolved": "12%"}, "Young's modulus": {"bar": "missed, with an error in a change of 21% (23% among films), against a bar of 11% and 64% for predicting no change", "least_change_taken_as_resolved": "26%"}, "refractive index": {"bar": "missed, with an error in a change of 4.1% among films, against a bar of 3.5% and 19% for predicting no change", "least_change_taken_as_resolved": "7%"}, "dielectric constant κ": {"bar": "missed, with an error in a change of 37% (45% among films), against a bar of 15% and 90% for predicting no change", "least_change_taken_as_resolved": "57%"}, "Tauc gap": {"bar": "missed, with an error in a change of 23%, against a bar of 9% and 39% for predicting no change", "least_change_taken_as_resolved": "26%"}, "mean bond length": {"bar": "missed, with an error in a change of 2.7% among films, against a bar of 2% and 22% for predicting no change", "least_change_taken_as_resolved": "4%"}, "mean coordination number": {"bar": "missed, with an error in a change of 13% (15% among films), against a bar of 10% and 69% for predicting no change", "least_change_taken_as_resolved": "17%"}}}, "atoms_in_the_cell": {"O": 69, "Ta": 22, "Zr": 7}, "density_g_per_cm3": 7.29, "youngs_modulus_gpa": 106.246, "mean_coordination": 5.931, "mean_bond_length_angstrom": 2.008, "formation_energy_ev_per_atom": -3.162, "static_dielectric_constant": 19.496, "refractive_index": 2.134, "tauc_gap_ev": 4.73, "bulk_modulus_gpa": 83.7, "shear_modulus_gpa": 41.23, "electronic_dielectric_constant": 4.372, "hse06_gap_between_levels_at_gamma_ev": 4.772, "failures": [], "structure_from_the_learned_potential": {"cubic_cell_side_angstrom": 10.966, "positions_angstrom": {"O": [[10.125, 5.18, 3.799], [1.385, 2.097, 9.873], [4.735, 8.464, 5.928], [6.534, 10.678, 8.488], [0.959, 7.165, 3.006], [8.792, 3.273, 4.329], [9.13, 10.246, 10.039], [8.547, 0.857, 7.461], [1.451, 0.438, 2.835], [4.068, 3.983, 6.178], [9.688, 9.772, 6.447], [0.759, 4.588, 6.05], [6.859, 3.214, 7.322], [9.774, 0.633, 4.379], [0.105, 9.117, 0.881], [7.188, 8.145, 7.174], [5.757, 5.94, 7.435], [4.294, 5.042, 2.014], [6.759, 0.532, 0.039], [2.901, 7.308, 10.12], [9.431, 0.345, 1.767], [10.299, 8.98, 3.579], [3.187, 0.405, 6.851], [2.983, 6.42, 6.842], [8.186, 7.559, 3.787], [5.596, 8.239, 3.285], [2.561, 9.505, 1.113], [1.546, 9.865, 9.279], [3.33, 6.448, 4.308], [8.188, 9.008, 1.472], [3.57, 7.268, 1.685], [2.534, 2.766, 7.521], [7.96, 5.17, 5.929], [4.842, 8.717, 8.876], [2.869, 9.006, 3.76], [2.268, 2.749, 1.317], [5.167, 1.22, 5.446], [3.673, 2.245, 3.791], [3.94, 0.422, 9.694], [3.482, 4.327, 10.279], [0.602, 6.635, 7.719], [10.701, 4.426, 10.703], [8.902, 6.238, 10.068], [7.424, 0.916, 3.282], [1.432, 8.684, 6.127], [4.79, 10.901, 2.784], [10.028, 6.835, 5.588], [8.61, 2.679, 1.223], [9.229, 1.899, 9.666], [0.271, 7.261, 10.331], [7.783, 3.955, 9.78], [1.61, 1.959, 5.095], [1.863, 4.288, 3.477], [9.725, 8.167, 8.426], [1.927, 5.45, 0.912], [9.571, 4.679, 7.936], [7.261, 9.716, 4.847], [7.396, 8.388, 9.725], [0.505, 0.619, 7.372], [10.896, 2.647, 2.758], [5.535, 6.324, 10.258], [9.524, 6.584, 1.502], [5.207, 9.272, 0.569], [6.143, 3.357, 4.525], [5.747, 2.78, 2.203], [5.899, 5.783, 4.551], [9.751, 2.774, 6.529], [1.388, 4.715, 8.911], [7.273, 5.108, 1.903]], "Ta": [[10.621, 5.829, 9.194], [9.897, 6.963, 3.296], [1.7, 3.689, 10.763], [5.999, 4.537, 6.149], [10.713, 8.079, 6.768], [9.173, 2.026, 3.021], [5.428, 10.376, 9.951], [1.8, 2.273, 3.142], [1.616, 8.667, 10.635], [2.367, 5.88, 2.762], [2.19, 4.712, 7.152], [8.48, 3.043, 8.288], [4.37, 9.08, 2.254], [3.386, 1.958, 5.858], [8.585, 0.802, 0.104], [5.865, 4.536, 2.933], [9.667, 4.57, 5.58], [6.102, 7.418, 8.706], [3.877, 6.014, 0.134], [3.093, 7.853, 5.507], [5.581, 1.439, 3.607], [10.028, 0.824, 6.3]], "Zr": [[2.185, 0.783, 8.559], [8.253, 9.744, 8.088], [9.216, 8.219, 10.965], [8.679, 4.682, 0.48], [8.443, 9.871, 3.266], [6.588, 7.907, 5.112], [1.134, 9.506, 2.703]]}}, "structure_relaxed_by_dft": {"cubic_cell_side_angstrom": 10.924, "positions_angstrom": {"O": [[10.066, 5.143, 3.74], [1.323, 2.076, 9.879], [4.754, 8.462, 5.934], [6.503, 10.635, 8.377], [0.95, 7.148, 2.991], [8.712, 3.263, 4.309], [9.155, 10.197, 9.953], [8.546, 0.877, 7.44], [1.449, 0.449, 2.795], [4.025, 3.98, 6.167], [9.708, 9.743, 6.447], [0.735, 4.561, 5.993], [6.821, 3.178, 7.278], [9.725, 0.616, 4.353], [0.102, 9.065, 0.876], [7.188, 8.078, 7.173], [5.723, 5.898, 7.445], [4.261, 5.008, 2.007], [6.784, 0.532, 10.907], [2.908, 7.256, 10.069], [9.444, 0.345, 1.763], [10.256, 8.949, 3.595], [3.147, 0.391, 6.851], [2.999, 6.417, 6.803], [8.139, 7.527, 3.747], [5.617, 8.265, 3.293], [2.557, 9.453, 1.107], [1.544, 9.806, 9.218], [3.34, 6.45, 4.288], [8.16, 9.006, 1.458], [3.584, 7.239, 1.678], [2.501, 2.774, 7.521], [7.907, 5.187, 5.902], [4.829, 8.67, 8.843], [2.869, 8.989, 3.745], [2.262, 2.752, 1.321], [5.123, 1.218, 5.457], [3.642, 2.257, 3.809], [3.942, 0.431, 9.691], [3.459, 4.295, 10.216], [0.634, 6.551, 7.64], [10.626, 4.429, 10.664], [8.802, 6.216, 10.0], [7.38, 0.882, 3.271], [1.443, 8.667, 6.105], [4.738, 10.877, 2.77], [10.006, 6.792, 5.52], [8.558, 2.655, 1.213], [9.267, 1.917, 9.638], [0.266, 7.224, 10.274], [7.715, 3.89, 9.732], [1.545, 1.912, 5.091], [1.859, 4.283, 3.497], [9.693, 8.045, 8.369], [1.913, 5.434, 0.909], [9.514, 4.648, 7.889], [7.309, 9.665, 4.936], [7.367, 8.417, 9.702], [0.514, 0.641, 7.396], [10.841, 2.666, 2.762], [5.558, 6.291, 10.267], [9.489, 6.558, 1.461], [5.217, 9.249, 0.557], [6.107, 3.337, 4.519], [5.735, 2.769, 2.198], [5.861, 5.762, 4.552], [9.717, 2.767, 6.482], [1.345, 4.703, 8.901], [7.247, 5.108, 1.905]], "Ta": [[10.538, 5.822, 9.138], [9.855, 6.938, 3.26], [1.663, 3.695, 10.723], [5.96, 4.503, 6.146], [10.691, 8.029, 6.722], [9.121, 2.014, 2.999], [5.439, 10.334, 9.889], [1.781, 2.284, 3.128], [1.623, 8.613, 10.583], [2.366, 5.869, 2.763], [2.144, 4.743, 7.131], [8.455, 2.993, 8.237], [4.366, 9.057, 2.238], [3.33, 1.955, 5.866], [8.612, 0.788, 0.087], [5.84, 4.525, 2.931], [9.611, 4.557, 5.535], [6.098, 7.369, 8.7], [3.88, 5.965, 0.137], [3.109, 7.868, 5.483], [5.545, 1.443, 3.619], [10.039, 0.833, 6.266]], "Zr": [[2.179, 0.789, 8.578], [8.23, 9.711, 8.036], [9.171, 8.191, 10.919], [8.603, 4.662, 0.454], [8.398, 9.838, 3.286], [6.584, 7.853, 5.12], [1.113, 9.482, 2.685]]}}, "run_times": ["melt and quench on the learned potential PET-MAD-S 1.6 (with VASP's single points, to correct its pressure), 6 runs (98 atoms): 6,289 to 7,630 s each on 4 vCPUs (AMD EPYC, Intel Xeon).", "r²SCAN+rVV10 relaxation in VASP, 6 runs (98 atoms): 571 to 1,982 s each on 16 vCPUs (AMD EPYC).", "r²SCAN response to a field in VASP, 4 runs (98 atoms): 2,167 to 2,618 s each on 16 vCPUs (AMD EPYC).", "r²SCAN+rVV10 force constants in VASP, 4 runs (98 atoms): 397 to 826 s each on 16 vCPUs (AMD EPYC, Intel Xeon).", "r²SCAN+rVV10 elastic constants in VASP, 6 runs (98 atoms): 988 to 1,693 s each on 16 vCPUs (AMD EPYC, Intel Xeon).", "HSE06 levels in VASP, 4 runs (98 atoms): 252 to 297 s each on 16 vCPUs (AMD EPYC).", "r²SCAN optical spectrum in VASP, 4 runs (98 atoms): 672 to 1,250 s each on 16 vCPUs (AMD EPYC, Intel Xeon).", "r²SCAN response to a field in VASP (again, by damped steps, as the Born charges had missed their sum rule) (98 atoms): 3,393 s on 16 vCPUs (AMD EPYC)."]}